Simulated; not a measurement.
{"formula": "La2RhIn8", "space_group": "P4/mmm", "property": "pair of antisites", "of": {"defect": "In and Rh on each other's sites", "charge": 0}, "method": {"name": "r²SCAN supercell, relaxed in a fixed cell", "program": "dft", "known_error": "It wasn't checked against measurement; in our tests larger cells changed it by up to 0.52 eV, and may change it by more where the two atoms aren't neighbours or leave their sites."}, "notes": ["Two nearby atoms of unlike elements, from among In, La and Rh, were exchanged in a supercell of 55 atoms that repeats every 10.6 Å, and all atoms were relaxed in the fixed cell.", "An element's sites are numbered in the order in which the structure lists them."], "values": {"energy_to_exchange_two_nearby_atoms_eV": 2.47}, "structure": {"cell": {"a": 4.72, "c": 12.443}, "sites": [["La", "2g", 0, 0, 0.3055], ["Rh", "1a", 0, 0, 0], ["In", "2e", 0, 0.5, 0.5], ["In", "2h", 0.5, 0.5, 0.3055], ["In", "4i", 0, 0.5, 0.1177]], "relaxed_in": "r²SCAN", "starting_structure": "a measured one from the Crystallography Open Database"}, "ground_state": {"method": "r²SCAN", "program": "dft", "energy_above_hull_meV_per_atom": 1, "magnetic_order": "none"}, "notes_on_the_results": {"notes": ["The cheapest pair is In3–Rh (2.78 Å), whose exchange takes 2.47 eV.", "The mean distance to the atoms that were nearest to each site goes from 2.83 to 2.93 Å with Rh on In3's site (2 In and 1 Rh, which end at 2.79 to 3.12 Å) and from 2.78 to 2.92 Å with In on Rh's site (1 Rh and 7 In, which end at 2.79 to 3.01 Å). The only distance that shortens by 0.4 Å or more, to under 3.6 Å, is In–Rh, from 3.34 to 2.87 Å.", "A learned potential (PET-OMat) gave DFT its first guesses, and found no other low minimum by pushing the atoms around this pair, leaving aside any in which it goes back. Also relaxed: In2–Rh (5.06 Å), 0.09 eV higher; In3–La (3.32 Å), 0.34 eV higher; In1–Rh (6.65 Å), 0.37 eV higher; In2–La (3.34 Å), 0.46 eV higher; In1–La (3.38 Å), 0.50 eV higher; La–Rh (3.80 Å), 1.95 eV higher; La–Rh (6.06 Å), 2.07 eV higher. Part of that comparison is only on the relaxation's coarser k-points."]}, "run_times": {"this_property": ["The learned potential PET-OMat, relaxations of a supercell with an antisite pair, 2 runs (55 atoms): 55 s (7 defect positions) and 1.9 min (1 defect position) on 16 vCPUs (AMD EPYC).", "r²SCAN relaxation in a fixed cell, 10 runs (55 atoms, 12 k-points): from 55 s (5 steps) to 4.1 min (17 steps) on 16 vCPUs (AMD EPYC), summing to 18 min.", "r²SCAN single point, 20 runs: from 56 s (11 atoms, 600 k-points) to 4.9 min (55 atoms, 120 k-points) on 16 vCPUs (AMD EPYC), summing to 36 min.", "r²SCAN single point (11 atoms, 60 k-points): 19 s on 4 vCPUs (AMD EPYC).", "Together these used 15 vCPU-hours.", "Its runs, timed or not, include those on the perfect crystal."]}}